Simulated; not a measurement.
{"formula": "Ca2SnO4", "space_group": "Imma", "property": "point defect", "of": {"defect": "Ca vacancy", "site": ["Ca", "4e", 0, 0.25, 0.6114]}, "method": {"name": "HSE06 supercell at one k-point, with the atoms held where r²SCAN left them after a search in PBEsol, and corrected for its size", "program": "VASP 6.6.1, with our DFT code for the band gap and the permittivities, and pydefect 0.10.1 for the correction", "known_error": "This sort of defect wasn't checked systematically, but donors' levels deeper than 0.1 eV were 0.3 eV from measured ones on average, and anion vacancies' 0.5 eV; it binds localised holes less deeply than our study in r²SCAN, by up to 2 eV in the widest gaps."}, "notes": ["VASP then ran HSE06 on seven of the defect's structures and on the perfect cell, with the atoms held. Those are the states that were stable in r²SCAN or might become so, and the hybrid hasn't tested any other charge. The valence-band top is the perfect cell's highest level, moved by r²SCAN's step from its k-point to the true top, and the gap of 3.7 eV is HSE06's by our DFT code. These values leave out spin–orbit coupling, which hardly changes the ground state's gap.", "At a charge of 0 or above, the vacancy's holes can bond the anions around it in many ways. So further starting structures brought those anions together, or moved one towards the empty site. The most promising new structures, if any, were also relaxed in r²SCAN, and count where it finds them clearly lower. A still lower one isn't ruled out.", "Only the nearest neighbours are listed, so longer bonds may be left out.", "The remaining notes are on the crystal's structure and ground state.", "The gap in r²SCAN is typically 20 to 30% too narrow, by our tests."], "caution": "Some of these results are doubtful; see the notes after them.", "structure": {"cell": {"a": 6.474, "b": 6.645, "c": 9.523}, "sites": [["Ca", "4a", 0, 0, 0], ["Ca", "4e", 0, 0.25, 0.6114], ["Sn", "4c", 0.25, 0.25, 0.25], ["O", "8h", 0, 0.0373, 0.2486], ["O", "8i", 0.24, 0.25, 0.0364]], "relaxed_in": "r²SCAN", "starting_structure": "a guess, made by putting other elements into another crystal's structure, and relaxing or resizing it with learned potentials"}, "values": {"host_band_gap_eV": 3.74, "stable_charges": null, "transition_levels": [{"charges": "+4/+2", "above_valence_band_eV": null, "below_conduction_band_eV": null}, {"charges": "+2/+1", "above_valence_band_eV": 0.98, "below_conduction_band_eV": 2.75}, {"charges": "+1/-1", "above_valence_band_eV": null, "below_conduction_band_eV": null}, {"charges": "-1/-2", "above_valence_band_eV": 1.6, "below_conduction_band_eV": 2.14}]}, "ground_state": {"method": "r²SCAN", "program": "our DFT code", "energy_above_hull_meV_per_atom": 77, "magnetic_order": "none"}, "notes_on_the_results": {"notes": ["Charges from +4 to −2 were calculated, in a supercell of 70 atoms whose images lie 9.5 Å apart. There, at one mean-value k-point, away from Γ, VASP relaxed 36 defect structures with PBEsol, and then, with r²SCAN, the best at each charge that the defect held. A relaxation stops, often at its first step in the second functional, once it is predicted to gain under 4 meV more in the first or 8 meV in the second, and that gain is counted. One that runs out of steps may have up to 50 meV left. The size correction (after Kumagai and Oba) uses a static permittivity of 8.2 to 10.6 by axis. Of two sites it is on the one that is lowest at a charge of −2, by 0.06 eV in PBEsol. Its other charges were started only there, and on another site its levels may differ.", "The study in r²SCAN has these doubts. The closed shell at a charge of 0 came out unstable beside a stable open one, from whose structure it wasn't started. So a lower form or spin of it may have been missed, and its energy and levels aren't settled. There is only a bound on the energy at a charge of +3, so the levels on either side aren't settled. With the Fermi level at the valence-band top, Sn on Ca's site and a distant vacancy of Sn together cost 1.0 eV less, so there this vacancy may turn into such a pair. By this method a hole also traps itself in the perfect crystal, by 0.35 eV, so no more than the rest of its depth binds it to the defect. The hybrid ran only on its structures, so a level beside a charge of 0 isn't settled here either.", "As the Fermi level rises through the gap, the defect's charge seems to go from +4 to +2, then +1, then −1, then −2. (+4/+2) isn't settled: at a charge of +3, no state was found that holds its electron, but with a calculated band mass of 0.38 free-electron masses that would be bound too tightly for a hydrogen-like model. Whatever that state's energy, the charges +4 and +2 cross 0.34 eV above the valence-band top and 3.39 eV below the conduction-band bottom. The charge of +2 may not be stable at all, since the state at a charge of +3 may lie lower. (+2/+1) lies 0.98 eV above the valence-band top and 2.75 eV below the conduction-band bottom. (+1/−1) isn't settled, and came out 1.38 eV above the valence-band top and 2.35 eV below the conduction-band bottom. It takes more than one electron at once (negative U), and there the charge 0 lies 0.42 eV higher. (−1/−2) lies 1.60 eV above the valence-band top and 2.14 eV below the conduction-band bottom.", "Counting from the valence-band top, the study from r²SCAN's energies, in the same gap, has (+4/+2) unsettled at 0.19 eV; (+2/+1) at 0.95 eV; (+1/−1) unsettled at 0.96 eV; (−1/−2) at 2.10 eV. That study's energy at a charge of −1 isn't plain r²SCAN's, whose self-interaction tends to spread a carrier. The trapped hole's energy is taken from its orbital, as calculated in the same structure without that carrier. Not all of that study's levels are settled.", "At a charge of −2, its 4 nearest O (at first 2.19 to 2.33 Å away) move about 0.1 Å outwards. At a charge of −1, with one unpaired electron and 84% of the atoms' spin on one O, its 4 nearest O (at first 2.19 to 2.33 Å away) move about 0.1 Å outwards. At a charge of +1, with one unpaired electron and 73% of the atoms' spin on one O, one O atom nearby moves 2.2 Å, into the empty site, and then has 1 O at 1.36 Å. At a charge of +2, one O atom nearby moves 3.4 Å, into the empty site, and then has 2 O at 1.48 Å. At a charge of +4, one O atom nearby moves 2.4 Å, into the empty site, and then has 2 O at 1.41 to 1.48 Å, while one other O atom moves 2.2 Å towards the site, and 4 atoms have between them formed 3 O–O bonds of 1.41 to 1.48 Å.", "At a charge of +1, HSE06 leaves a force of 1.5 eV/Å, net of any in the perfect cell, on an atom, so that state might gain up to some tenths of an eV by relaxing. With self-interaction taken out, the study in r²SCAN traps a hole 2.10 eV from the valence-band top, at a charge of −1. Methods can differ by half an eV or more on such a carrier, even on one structure.", "HSE06 often makes so wide a gap too narrow, by a few tenths of an eV or, in the widest, by over 2 eV, so levels may lie further from one edge or both than is given, and one just inside the true gap may be missed.", "The remaining notes are on the crystal's structure and ground state.", "The crystal lies 77 meV per atom above another structure of this formula, a measured one (COD 1529022) in space group Pbam."]}, "run_times": {"this_property": ["Our DFT code, r²SCAN single point (14 atoms, 48 k-points): 10 s on 4 vCPUs (AMD EPYC).", "Our DFT code, HSE06 single point with band energies (14 atoms, 48 k-points, bands at 2 k-points): 51 s on 16 vCPUs (AMD EPYC).", "Our DFT code, r²SCAN single point with band energies (14 atoms, 5×5×5 k-mesh, bands at 4 k-points): 15 s on 4 vCPUs (AMD EPYC).", "Our DFT code, r²SCAN DFPT Γ-point phonons, permittivity and Born charges with their ground state (14 atoms, 48 k-points, further k-points of its own for the field's response): 21 s on 16 vCPUs (AMD EPYC).", "pydefect, finite-size charge corrections, 47 runs: 2 to 4 s each on 4 vCPUs (AMD EPYC), summing to 1.9 min.", "Its runs, timed or not, include those on the perfect crystal, and the semilocal search for the defect's structures."]}}